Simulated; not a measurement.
{"formula": "HfTa2N4", "space_group": "Cmcm", "property": "electric field gradients and quadrupole couplings", "method": {"name": "r²SCAN", "program": "dft", "known_error": "In our tests on 74 crystals, 83 quadrupole couplings of various elements lay typically 10% from the measured ones, and within 25% four times in five, though small ones can be far off."}, "notes": ["The gradients are for atoms at rest. Vzz is the tensor's principal value of largest size. A coupling is the size of eQVzz/h, for the isotope's tabulated quadrupole moment Q (Stone, IAEA, INDC(NDS)-0833, 2021). A site's number counts its element's sites in the structure's order.", "Spin–orbit coupling is left out, which can move the gradients at and beside Hf and Ta. In our tests it moved some heavy elements' by next to nothing, and Bi's in Bi₂Se₃ by over half."], "caution": "Some of these results are doubtful; see the notes after them.", "structure": {"cell": {"a": 3.015, "b": 10.073, "c": 10.223}, "sites": [["Hf", "4c", 0, 0.1259, 0.25], ["Ta", "8f", 0, 0.3718, 0.0729], ["N", "4a", 0, 0, 0], ["N", "4c", 0, 0.4691, 0.25], ["N", "8f", 0, 0.2745, 0.6195]], "relaxed_in": "r²SCAN", "starting_structure": "a calculated one from the Alexandria database"}, "values": {"sites": {"Hf": {"Vzz_1e21_V_per_m2": -41.5, "asymmetry": 0.95, "isotope": "177Hf", "quadrupole_coupling_size_MHz": 3379, "highest_NQR_line_MHz": 654}, "Ta": {"Vzz_1e21_V_per_m2": -2.98, "asymmetry": 0.04, "isotope": "181Ta", "quadrupole_coupling_size_MHz": 228, "highest_NQR_line_MHz": 48.9}, "N1": {"Vzz_1e21_V_per_m2": 1.84, "asymmetry": 0.38, "Vzz_axis": "at 80° to its shortest bond (to Ta)", "isotope": "14N", "quadrupole_coupling_size_MHz": 0.91, "highest_NQR_line_MHz": 0.769}, "N2": {"Vzz_1e21_V_per_m2": 1.02, "asymmetry": 0.77, "Vzz_axis": "along a", "isotope": "14N", "quadrupole_coupling_size_MHz": 0.502, "highest_NQR_line_MHz": 0.474}, "N3": {"Vzz_1e21_V_per_m2": 1.16, "asymmetry": 0.93, "Vzz_axis": "along a", "isotope": "14N", "quadrupole_coupling_size_MHz": 0.573, "highest_NQR_line_MHz": 0.563}}}, "ground_state": {"method": "r²SCAN", "program": "dft", "energy_above_hull_meV_per_atom": 59, "magnetic_order": "none"}, "notes_on_the_results": {"notes": ["By Löwdin's projections, N1's p orbital along the axis of Vzz holds 1.38 electrons, and the two across it 1.43 each on average; N2's p orbital along the axis of Vzz holds 1.40 electrons, and the two across it 1.44 each on average; N3's p orbital along the axis of Vzz holds 1.40 electrons, and the two across it 1.44 each on average. These counts move charge from anions to cations, so they compare only between sites with like neighbours, and to about 0.03 electron. In our tests an imbalance of under 0.2 electron followed the gradient poorly.", "At Hf and Ta, a coarser mesh of k-points may change the gradient by up to a quarter, or by 0.04 × 10²¹ V/m² where it is small.", "Where the asymmetry is near 1, Vzz's sign and axis say little."]}, "run_times": {"this_property": ["r²SCAN single point with electric field gradients, 2 runs (14 atoms): 10 s (640 k-points) and 17 s (1,176 k-points) on 16 vCPUs (AMD EPYC).", "r²SCAN single point (14 atoms, 640 k-points): 12 s on 16 vCPUs (AMD EPYC).", "Together these used 10 vCPU-minutes."]}}